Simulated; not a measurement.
{"formula": "LaZn2Al", "space_group": "Cmcm", "property": "relaxed structure and formation energy", "method": {"name": "r²SCAN", "program": "dft", "known_error": "On alloys and other crystals with few anions or none in our tests, it missed measured formation enthalpies by 0.05 eV per atom and volumes by 1.5% on average. Its competing phases and elements may have used any of our builds. Put on one zero, their energies agreed within 0.13 meV per atom in nine of ten, but about one magnetic run in fifty ended in another state."}, "notes": ["A learned potential took the relaxation's first steps, and DFT finished it. No distortion of lower symmetry was looked for, except any that an order of spins or orbitals brings, so the crystal may be unstable against one.", "The hull is built from a list of measured and predicted phases of these elements, in the same method. Most of those were relaxed by a learned potential and then loosely by DFT, which in a few left the potential's cell as it was.", "The states at the Fermi level are averaged over about 0.1 eV.", "The formation energy is relative to double hcp La, hcp Zn and fcc Al.", "Our list of phases has no other structure of this formula, so none was compared."], "structure": {"cell": {"a": 4.628, "b": 10.737, "c": 6.643}, "sites": [["La", "4c", 0, 0.1015, 0.25], ["Zn", "8f", 0, 0.3842, 0.0605], ["Al", "4c", 0, 0.8014, 0.25]], "relaxed_in": "r²SCAN", "before_relaxation": {"source": "a calculated one from the Alexandria database", "space_group": "Cmcm", "cell": {"a": 4.656, "b": 10.76, "c": 6.68}, "sites": [["La", "4c", 0, 0.1007, 0.25], ["Zn", "8f", 0, 0.3828, 0.0584], ["Al", "4c", 0, 0.8018, 0.25]]}}, "values": {"formation_energy_eV_per_atom": -0.43, "energy_above_hull_meV_per_atom": 37, "cohesive_energy_eV_per_atom": 3.05, "band_gap_eV": 0.0, "states_at_fermi_level_per_eV_per_atom": 0.28, "unenhanced_sommerfeld_coefficient_mJ_per_K2_per_mol_of_atoms": 0.66, "density_g_per_cm3": 5.97, "volume_Å3_per_atom": 20.63, "magnetic_order": "none", "dimensions_of_bonding": 3, "is_polar": false, "nearest_neighbours_Å": {"Zn–Zn": 2.52, "Zn–Al": 2.78, "La–Zn": 3.1}, "neighbours": {"La": "10 Zn (4 at 3.10, 2 at 3.29 and 4 at 3.52 Å), 5 Al (2 at 3.16, 1 at 3.22 and 2 at 3.48 Å) and 2 La at 3.97 Å", "Zn": "2 Zn at 2.52 and 2.61 Å, 3 Al (2 at 2.78 and 1 at 2.87 Å) and 5 La (2 at 3.10, 1 at 3.29 and 2 at 3.52 Å)", "Al": "6 Zn (4 at 2.78 and 2 at 2.87 Å) and 5 La (2 at 3.16, 1 at 3.22 and 2 at 3.48 Å)"}, "lowest_mixture_of_other_formulas": [{"formula": "LaZn2Al2", "space_group": "I4/mmm", "share_of_atoms": 0.625, "formation_energy_eV_per_atom": -0.507, "structure_is_from": "the Materials Project"}, {"formula": "LaZn2", "space_group": "Imma", "share_of_atoms": 0.375, "formation_energy_eV_per_atom": -0.4, "structure_is_from": "the Materials Project"}], "energy_above_that_mixture_meV_per_atom": 37}, "notes_on_the_results": {"notes": ["The relaxed crystal is itself among the listed phases, one from Alexandria.", "No lower state came from starting with parallel or opposed spins.", "Its electrons could fill whole bands, but these overlap the next by at least 0.77 eV."]}, "run_times": {"relaxation_and_ground_state": ["The learned potential PET-MAD, first guess at the structure, which DFT may not use (8 atoms): 17 s on 4 vCPUs (Intel Xeon).", "r²SCAN single point, 7 runs (8 atoms): from 7 s (192 k-points, light settings) to 17 s (192 k-points, spin-polarised, light settings) on 4 vCPUs (AMD EPYC), summing to 96 s.", "r²SCAN single point, 4 runs (16 atoms, 96 k-points, spin-polarised, light settings): 9 to 11 s each on 16 vCPUs (AMD EPYC), summing to 40 s.", "r²SCAN relaxation (8 atoms, 240 k-points, 5 steps): 11 s on 16 vCPUs (AMD EPYC).", "r²SCAN single point with band energies, 2 runs (8 atoms, 300 k-points): 10 s (bands at 235 k-points) and 16 s (bands at 768 k-points) on 16 vCPUs (AMD EPYC).", "r²SCAN single point with band energies, 2 runs (8 atoms, 300 k-points): 10 s (bands at 47 k-points) and 17 s (bands at 56 k-points) on 4 vCPUs (AMD EPYC).", "Together these used 30 vCPU-minutes."]}}